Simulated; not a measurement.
{"subject": "a clean grain boundary", "material": "HfO2 (monoclinic)", "boundary": "(-212) twin boundary", "method": "Plane-wave PAW DFT in our DFT code, at 0 K, without vibrations or spin–orbit coupling. The cell is a periodic bicrystal of 204 atoms, with two equivalent boundaries about 16 Å apart. r²SCAN relaxed its atoms (to 0.01 eV/Å, from a shaken start in place of the program's test for saddles) and its third vector, with the other two held at r²SCAN's bulk lattice. The boundary's energy is the bicrystal's excess over the perfect crystal, on the same k-points in the plane. The work of separation is the energy to part one boundary into two faces in the same repeat, so it has no plastic work and no larger reconstruction. The faces are as the cut leaves them, and may keep part of the boundary. r²SCAN relaxed the faces on a coarser mesh, and their energy is on the bicrystal's. The values in HSE06 and PBEsol are single points on r²SCAN's structures, scaled evenly to each method's own bulk volume. The bicrystal's mesh has 5 k-points, a Gaussian smearing of 0.01 eV is extrapolated to none, and the smooth cutoff's middle is 540 eV in r²SCAN, 510 eV in HSE06 and 510 eV in PBEsol. The search for lower electronic states was on for these energies.", "search": "Potentials only proposed the structures. 4,936 trials, many with annealing, varied the grains' slide and the boundary's number of atoms, in one coincidence cell alone, at the crystal's own composition. Most ran on the learned potential NEP89, and the learned potential PET-MAD ranked the best. The first two searches, which were independent, did not end on the same energy. r²SCAN relaxed 3 candidates, and this is the lowest that ended soundly, or the simplest within 0.003 J/m² plus 0.7% of it. The cut is the weakest that the potential found among 109 flat and wavy ones.", "lab_check": "Too few measurements could be compared to pass or fail our energies of oxides' boundaries. The mean error of r²SCAN was 0.83 J/m² for 2 loosely measured polycrystals, MgO and Al₂O₃ (45% of their size). Two or three ordered boundaries stood for each.", "our_tests": "These are of samples from all our crystals. Of 62 boundaries searched again, about three times as long and from other seeds, 4 fell by 3 to 5% in energy and no other by over 1%. In 30, grains 1.7 times as thick changed the energy by 1.3% on average (at most 6.5%), and the excess volume by 0.03 Å (10% of its mean). Relaxing 13 again, with no symmetry and the program's own tolerances and test for saddles, left 12 within 0.5%, while one grain of the other transformed. On six, VASP's r²SCAN was within 3% of our DFT code's in the work of separation, and in the energy within 4%, or 0.003 J/m² for a twin of 0.02.", "doubts": ["Its work of separation is an upper bound, as a larger repeat or a further search may find a weaker cut.", "Some of these results are doubtful; see the notes after them."], "geometry": {"relation": "The upper grain is the lower one turned by 180° about the boundary's normal.", "disorientation_deg": 138, "lower_grain's_directions": {"x": "[101]"}, "r²SCAN_lattice_constants_A": [5.113, 5.182, 5.295], "r²SCAN_beta_deg": 99.5, "space_group": "P2₁/c", "in_series": ["twins by 180° about the boundary's normal"]}, "boundary_energy_J_m2": {"r²SCAN": 1.406, "HSE06": 1.378, "PBEsol": 1.333}, "work_of_separation_J_m2": {"r²SCAN": 2.01, "HSE06": 1.8, "PBEsol": 1.85}, "agreement": "The methods agree on the sign of the boundary's energy, and span 5% of r²SCAN's value. The methods agree on the sign of the work of separation, and span 10% of r²SCAN's value.", "r²SCAN_plain_faces": {"about": "r²SCAN relaxed the perfect crystal's slab, 14 Å thick or more and in its smallest repeat, at the flat cut on this plane that the potential found weakest. Where the grains' planes differ, it's the mean of their two slabs. Those faces may be polar, and then lie far above the reconstructed ones that a real crystal would have. The work to those faces is the work of that cleaving less the boundary's energy.", "work_of_cleaving_the_perfect_crystal_J_m2": 3.31, "work_of_separation_to_those_faces_J_m2": 1.9}, "r²SCAN_form": {"about": "A bond joins unlike atoms within 2.81 Å, so any between like atoms go uncounted. An atom is disturbed if its nearest shells, of twelve or more atoms, lie, as a root mean square, over a tenth of the shortest bond from their places in either grain. A hole's radius is the distance from its middle to the nearest nucleus. Counts are for one boundary.", "excess_volume_A3_per_A2": 0.27, "repeat_in_coincidence_cells": 1, "repeat's_area_A2": 74.7, "the_boundary's_plane_is": "no mirror or glide plane", "disturbed_atoms_per_nm2": 76.3, "net_bonds_missing_per_nm2": 2.7, "bonds_cut_in_separation_per_nm2": 18.7, "shortest_distances_A": {"bicrystal": {"Hf–Hf": 3.06, "Hf–O": 1.98, "O–O": 2.42}, "bulk": {"Hf–Hf": 3.31, "Hf–O": 2.04, "O–O": 2.53}}, "roomiest_hole's_radius_A": {"bicrystal": 2.26, "bulk": 2.03}}, "r²SCAN_sites": {"about": "The 12 most disturbed of the boundary's unlike sites, and then the bulk's. The bulk's charges and moments are each element's mean.", "columns": ["element", "height_over_the_boundary_A", "in_each_repeat", "bonds", "shortest_bond_A", "mean_bond_A", "voronoi_volume_A3", "bader_charge_e"], "rows": [["O", -1.72, 1, 3, 2.03, 2.13, 15.9, -1.34], ["O", -1.78, 1, 3, 1.99, 2.02, 13.3, -1.32], ["O", -0.2, 1, 4, 2.15, 2.22, 12.6, -1.38], ["O", 0.2, 1, 3, 2.02, 2.09, 14.1, -1.34], ["O", 0.78, 1, 3, 2.08, 2.08, 12.7, -1.33], ["Hf", -1.49, 1, 6, 1.99, 2.07, 9.9, 2.64], ["O", -1.53, 1, 4, 2.21, 2.27, 12.8, -1.4], ["O", -0.16, 1, 3, 2.04, 2.07, 13.6, -1.34], ["O", -1.66, 1, 3, 2.04, 2.07, 12.4, -1.32], ["Hf", 0.79, 1, 7, 2.07, 2.19, 10.0, 2.75], ["O", 2.22, 1, 3, 2.04, 2.07, 12.9, -1.34], ["Hf", 1.64, 1, 7, 2.02, 2.14, 9.2, 2.7], ["Hf", "bulk", null, 7, 2.04, 2.15, 9.2, 2.73], ["O", "bulk", null, 4, 2.14, 2.2, 12.2, -1.36], ["O", "bulk", null, 3, 2.04, 2.08, 13.2, -1.36]]}, "band_edges_eV": {"about": "The bicrystal's levels are of its sampled k-points alone, which can miss their extremes by tenths of an eV, and a level within about 0.05 eV of an edge can't be told from it. The grains' edges are the perfect crystal's, aligned by the potentials at the atoms in their middles, and where the grains differ, the edge nearer to midgap is taken, and their offset alone narrows the cell's gap. A level beyond its edge, or a gap wider than the crystal's, comes from that sampling or the thin grains, and means only that no level was found in the gap there.", "r²SCAN": {"gap": 4.34, "the_perfect_crystal's_gap": 4.59, "highest_filled_level_over_the_valence_edge": 0.07, "lowest_empty_level_over_the_conduction_edge": 0.05, "upper_grain's_edges_over_the_lower's": 0.23}, "HSE06": {"gap": 5.44, "the_perfect_crystal's_gap": 5.71, "highest_filled_level_over_the_valence_edge": 0.05, "lowest_empty_level_over_the_conduction_edge": 0.02, "upper_grain's_edges_over_the_lower's": 0.25}, "PBEsol": {"gap": 3.82, "the_perfect_crystal's_gap": 3.97, "highest_filled_level_over_the_valence_edge": 0.05, "lowest_empty_level_over_the_conduction_edge": 0.12, "upper_grain's_edges_over_the_lower's": 0.22}}, "r²SCAN_other_forms": [{"repeat_in_coincidence_cells": 1, "boundary_energy_J_m2": 1.47, "excess_volume_A3_per_A2": 0.32}, {"repeat_in_coincidence_cells": 1, "boundary_energy_J_m2": 1.5, "excess_volume_A3_per_A2": 0.28}], "r²SCAN_structure": {"about": "The relaxed bicrystal, in Cartesian Å. One boundary lies at z = 16.02, and the other at about -1.", "cell": [[6.728, 0.0, 0.0], [3.224, 11.098, 0.0], [-3.214, -4.56, 32.047]], "atoms": ["O 6.29 6.45 0.37", "Hf 2.88 8.59 0.77", "Hf 8.17 5.58 0.80", "O 5.17 1.66 0.81", "O 1.08 1.92 0.93", "O 4.59 9.65 0.99", "O 8.29 10.07 1.05", "O 2.95 4.19 1.13", "Hf 4.85 5.11 1.22", "O 6.70 4.14 1.44", "O 3.44 6.70 1.47", "Hf 3.04 2.13 1.52", "Hf 6.57 2.28 2.51", "O 3.04 0.27 2.55", "O 7.93 6.43 2.72", "O 4.67 3.20 2.76", "O 2.86 8.88 2.86", "Hf 8.00 10.35 3.02", "Hf 4.82 9.92 3.09", "O 1.77 2.68 3.23", "O 0.02 0.30 3.28", "O 5.09 5.81 3.32", "O 6.68 8.91 3.33", "Hf 3.11 6.84 3.61", "Hf 6.59 7.02 4.21", "O 2.92 4.99 4.42", "O 4.65 8.10 4.44", "O 6.38 2.62 4.65", "Hf 4.84 4.11 4.68", "O 4.67 0.25 4.76", "O 8.49 7.50 5.02", "Hf 1.63 3.53 5.06", "O 1.84 -0.39 5.15", "O 6.84 5.06 5.18", "O 3.55 2.71 5.44", "Hf -0.14 0.63 5.53", "O 2.90 9.79 6.14", "Hf 3.34 0.83 6.18", "O 6.35 7.45 6.34", "O 1.39 1.82 6.42", "Hf 4.84 8.96 6.47", "O 4.67 5.04 6.52", "Hf 8.33 8.36 6.86", "O 6.81 9.89 7.01", "O 5.31 1.17 7.03", "O 1.84 4.41 7.12", "O 3.54 7.54 7.18", "Hf 6.58 5.44 7.32", "Hf 3.37 5.65 7.98", "O 6.41 3.56 8.12", "O 8.11 6.69 8.18", "O 1.42 -1.17 8.27", "O 3.14 1.21 8.29", "Hf 1.63 2.73 8.44", "O 5.28 6.06 8.77", "Hf 5.12 2.14 8.83", "O 8.57 9.28 8.88", "O 3.60 3.65 8.96", "Hf 3.38 -0.83 9.12", "O 0.32 1.31 9.16", "Hf 0.14 -0.63 9.77", "O 6.40 8.39 9.86", "O 3.12 6.03 10.12", "O 4.89 0.39 10.15", "Hf 8.32 7.56 10.24", "O 1.46 3.60 10.28", "O 2.06 -0.25 10.54", "Hf 5.11 6.99 10.62", "O 3.58 8.48 10.65", "O 5.30 2.99 10.86", "O 7.03 6.11 10.88", "Hf 3.36 4.08 11.09", "Hf 6.84 4.26 11.69", "O 3.28 2.19 11.97", "O 4.86 5.28 11.98", "O -0.02 -0.30 12.02", "O 8.18 8.42 12.07", "Hf 5.14 1.18 12.21", "Hf 1.95 0.75 12.28", "O 0.36 2.22 12.44", "O 5.28 7.90 12.54", "O 2.02 4.66 12.58", "O 3.69 -0.27 12.75", "Hf 3.38 8.82 12.79", "Hf 6.92 8.96 13.78", "O 6.51 4.40 13.83", "O 3.25 6.96 13.86", "Hf 5.10 5.99 14.08", "O 7.01 6.91 14.17", "O 1.66 1.03 14.25", "O 5.36 1.44 14.31", "O -1.08 -1.92 14.37", "O 1.56 -1.66 14.49", "Hf 1.79 5.52 14.50", "Hf 0.35 2.50 14.53", "O 3.66 4.64 14.93", "O 3.76 -0.87 15.60", "Hf 3.38 8.21 15.78", "O 1.40 3.87 15.82", "O 5.00 6.98 15.86", "Hf 1.93 -0.07 15.98", "O 1.99 6.81 16.22", "O 3.25 1.57 16.24", "Hf 5.07 0.58 16.35", "O 0.25 1.60 16.37", "O -0.02 -0.94 16.59", "O 5.28 4.47 16.80", "Hf 3.42 3.55 16.81", "Hf 0.11 3.39 17.67", "O 5.03 2.26 17.77", "Hf 5.28 6.28 17.84", "O 3.68 7.90 17.86", "O 2.17 -0.73 17.90", "O 7.21 5.36 17.97", "O 2.00 2.88 18.24", "O 6.64 7.83 18.27", "Hf 1.79 6.85 18.30", "O 3.31 5.30 18.33", "O 4.96 -0.24 18.39", "Hf 0.26 -1.20 18.72", "Hf 3.49 -1.49 19.31", "O 0.41 0.70 19.47", "O -1.27 -2.46 19.61", "Hf 5.15 1.49 19.74", "O 5.37 5.65 19.82", "O -0.12 3.16 19.84", "O 3.80 2.98 20.08", "O 1.59 -1.94 20.11", "Hf 1.86 2.11 20.13", "O 3.25 0.51 20.26", "O 1.58 6.09 20.32", "Hf 3.53 5.01 20.51", "Hf 6.72 4.90 21.19", "O 1.84 3.81 21.43", "O 3.67 6.90 21.44", "O 3.73 -1.81 21.46", "O 5.43 0.73 21.63", "Hf 1.78 7.79 21.65", "Hf 1.76 -2.73 21.99", "O 4.87 4.39 21.99", "O 6.52 6.85 22.15", "O 1.52 1.28 22.16", "O -0.15 -1.83 22.24", "Hf 3.51 0.23 22.41", "Hf 0.01 0.04 23.06", "O 3.67 2.09 23.25", "O 1.99 -1.00 23.30", "O 0.24 4.50 23.35", "Hf 1.74 2.98 23.50", "O 1.92 6.99 23.53", "O 4.82 -0.45 23.82", "Hf 4.99 3.56 23.85", "O -0.23 2.04 24.00", "O 4.75 7.54 24.05", "O 3.07 4.44 24.10", "Hf 6.73 6.50 24.28", "Hf 3.23 6.31 24.94", "O 3.67 -2.73 25.11", "O 5.22 5.26 25.19", "O 0.22 -0.31 25.20", "O 1.87 2.15 25.35", "Hf 1.76 -1.83 25.36", "Hf -1.77 -1.26 25.70", "O 1.30 5.80 25.72", "O -0.22 -2.75 25.88", "O 3.07 -0.36 25.91", "O 4.90 2.73 25.92", "Hf 0.02 1.64 26.16", "Hf 3.21 1.53 26.83", "O 5.16 0.44 27.02", "O 3.49 6.03 27.08", "Hf 4.88 4.42 27.21", "O 1.92 -2.62 27.24", "O 2.94 3.56 27.27", "O 0.13 3.38 27.51", "O 1.37 0.89 27.53", "Hf 1.59 5.05 27.60", "O -1.94 -2.10 27.74", "O 6.33 5.83 27.87", "Hf 0.03 -3.07 28.03", "Hf 3.26 -3.36 28.62", "O 1.78 6.78 28.96", "O 3.43 1.24 29.01", "Hf -1.78 -0.32 29.04", "O 0.09 -1.29 29.08", "O 4.73 3.66 29.11", "O -0.47 1.18 29.38", "O 1.35 -3.83 29.44", "O 3.06 -1.36 29.48", "Hf 1.46 0.26 29.51", "O 1.71 4.28 29.58", "Hf -0.10 3.15 29.68", "Hf 3.32 2.99 30.54", "O 1.46 2.06 30.54", "O 3.54 -3.62 30.76", "O -0.24 4.94 30.98", "Hf 1.67 5.95 30.99", "O 3.49 4.97 31.11", "O 4.75 -0.27 31.13", "Hf 4.80 6.61 31.37", "O 1.74 -0.44 31.48", "O 5.33 2.67 31.52", "Hf 3.36 -1.68 31.56", "O -0.25 -3.69 31.74"]}, "notes_on_the_results": {"doubts": ["The grains are distorted even in their middles (an atom's neighbours lie up to 0.17 Å from their places), so the two boundaries interact. ", "Its other forms may differ from it only in their grains' thickness."]}, "run_times": ["search for the boundary's low forms, on the learned potential NEP89 (in LAMMPS) and the learned potential PET-MAD, 4 runs: 2,056 to 2,839 s each on 16 vCPUs (AMD EPYC, Intel Xeon).", "r²SCAN relaxation of the bulk, in our DFT code (12 atoms): 27 s on 16 vCPUs (AMD EPYC).", "r²SCAN relaxation of one form of the boundary, with single points of it and of the perfect crystal, in our DFT code, 3 runs (192 to 204 atoms): 454 to 819 s each on 16 vCPUs (AMD EPYC, Intel Xeon, Intel Xeon Platinum 8488C).", "r²SCAN single points of the bicrystal and the perfect crystal, in our DFT code, 3 runs (192 to 204 atoms): 291 to 864 s each on 32 vCPUs (AMD EPYC, AMD EPYC 9755, Intel Xeon).", "search for the weakest cut, on the learned potential PET-MAD (204 atoms): 408 s on 16 vCPUs (AMD EPYC).", "r²SCAN relaxation and single point of the cleaved cell, in our DFT code (204 atoms): 773 s on 32 vCPUs (AMD EPYC).", "HSE06 relaxation of the bulk, in our DFT code (12 atoms): 187 s on 16 vCPUs (AMD EPYC).", "HSE06 single points of the bicrystal and the perfect crystal, in our DFT code (204 atoms): 199 s on one H100.", "HSE06 single point of the cleaved cell, in our DFT code (204 atoms): 190 s on one H100.", "PBEsol relaxation of the bulk, in our DFT code (12 atoms): 27 s on 16 vCPUs (AMD EPYC).", "PBEsol single points of the bicrystal and the perfect crystal, in our DFT code (204 atoms): 402 s on 16 vCPUs (Intel Xeon).", "PBEsol single point of the cleaved cell, in our DFT code (204 atoms): 185 s on 32 vCPUs (Intel Xeon).", "search for the perfect crystal's weakest flat cut, on the learned potential PET-MAD (96 atoms): 193 s on 8 vCPUs (AMD EPYC).", "r²SCAN relaxation and single point of the cleaved cell, in our DFT code (96 atoms): 675 s on 16 vCPUs (Intel Xeon)."]}